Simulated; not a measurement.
{"formula": "BaLaCrO4", "space_group": "I4mm", "property": "magnetic ground state among collinear orders", "method": {"name": "r²SCAN+U (U = 1 eV on Cr)", "program": "dft", "known_error": "On oxides and halides with a U in our tests, it told rightly whether a magnet has a net moment or is an antiferromagnet in 158 of 184, missed measured ordered moments by 0.3 μB on average, and gave an order to 10 of 11 that really have none. Its competing phases and elements may have used one too. Put on one zero, their energies agreed within 0.13 meV per atom in nine of ten, but about one magnetic run in fifty ended in another state."}, "notes": ["The moments are spins alone, and a site's is that within a sphere whose radius is about 0.4 of its atom's shortest bond.", "In our tests on oxides, the gap in r²SCAN with a U missed measured ones by 0.5 eV on average, and was about as often too wide as too narrow."], "caution": "Some of these results are doubtful; see the notes after them.", "values": {"magnetic_order": "antiferromagnetic", "kind_of_order_is_decided_in_this_method": true, "net_moment_μB_per_formula_unit": 0.0, "site_moments_μB": {"Cr": [2.37, -2.37]}, "list_of_orders": [{"order": "the ground state's order (spins opposed in all of the Cr–Cr pairs at 3.94 Å and half at 6.96 Å)", "energy_meV_per_magnetic_atom": -65}, {"order": "spins opposed in half of the Cr–Cr pairs at 3.94 Å and half at 6.96 Å", "energy_meV_per_magnetic_atom": -34}, {"order": "parallel spins", "energy_meV_per_magnetic_atom": 0}, {"order": "spins opposed in none of the Cr–Cr pairs at 3.94 Å and all at 6.96 Å", "energy_meV_per_magnetic_atom": 0.0}]}, "structure": {"cell": {"a": 3.934, "c": 12.773}, "sites": [["Ba", "2a", 0, 0, 0], ["La", "2a", 0, 0, 0.2829], ["Cr", "2a", 0, 0, 0.645], ["O", "2a", 0, 0, 0.4738], ["O", "2a", 0, 0, 0.8008], ["O", "4b", 0, 0.5, 0.1547]], "relaxed_in": "r²SCAN+U (U = 1 eV on Cr)", "starting_structure": "a calculated one from the Alexandria database"}, "ground_state": {"method": "r²SCAN+U", "program": "dft", "energy_above_hull_meV_per_atom": 6}, "notes_on_the_results": {"notes": ["By their coarse meshes of k-points, the list's energies can be several meV off.", "Spins are opposed in all of the Cr–Cr pairs at 3.93 Å and in none at 5.56 Å. The spins form alternating (110) layers, 2.8 Å apart. The pairs that O bridges at over 140° are Cr–O–Cr at 3.93 Å (173°), all opposed.", "This is the lowest state found from five collinear starts. The list's distances and energies, per Cr, are from rougher runs with fewer k-points, on the structure relaxed from parallel spins. With the two compared states relaxed and with the full k-points, this state lies 69 meV per Cr below parallel spins. The list leaves out the state without moments, which lies at +2671."]}}